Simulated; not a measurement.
{"formula": "Y10PdCd3", "space_group": "P6_3/mmc", "property": "electric field gradients and quadrupole couplings", "method": {"name": "r²SCAN", "program": "our DFT code", "known_error": "In our tests on 74 crystals, 83 quadrupole couplings of various elements lay typically 10% from the measured ones, and within 25% four times in five, though small ones can be far off."}, "notes": ["The gradients are for atoms at rest. Vzz is the tensor's principal value of largest size. A coupling is the size of eQVzz/h, for the isotope's tabulated quadrupole moment Q (Stone, IAEA, INDC(NDS)-0833, 2021). A site's number counts its element's sites in the structure's order.", "The gradient at Pd is what is left of large parts that cancel. In our repeats of gradients over 0.3 × 10²¹ V/m² that passed our other checks, our DFT code's and VASP's sizes differed by over a quarter at 3 of 36 sites of Pd and 12 of 55 of Pt."], "caution": "Some of these results are doubtful; see the notes after them.", "structure": {"cell": {"a": 9.792, "c": 9.716}, "sites": [["Y", "2a", 0, 0, 0], ["Y", "6h", 0.5437, 0.0874, 0.25], ["Y", "12k", 0.2076, 0.4152, 0.0608], ["Pd", "2c", "1/3", "2/3", 0.25], ["Cd", "6h", 0.884, 0.768, 0.25]], "relaxed_in": "r²SCAN", "starting_structure": "a calculated one from the Materials Project"}, "values": {"sites": {"Y1": {"Vzz_1e21_V_per_m2": -4.95, "asymmetry": 0.0}, "Y2": {"Vzz_1e21_V_per_m2": 0.95, "asymmetry": 0.35}, "Y3": {"Vzz_1e21_V_per_m2": -5.82, "asymmetry": 0.39}, "Pd": {"Vzz_1e21_V_per_m2": 21.5, "asymmetry": 0.0, "Vzz_axis": "along c", "isotope": "105Pd", "quadrupole_coupling_size_MHz": 343, "highest_NQR_line_MHz": 103}, "Cd": {"Vzz_1e21_V_per_m2": 6.11, "asymmetry": 0.43}}}, "ground_state": {"method": "r²SCAN", "program": "our DFT code", "energy_above_hull_meV_per_atom": 0, "magnetic_order": "none"}, "notes_on_the_results": {"notes": ["By Löwdin's projections, Pd's d orbitals hold 9.23 electrons, and dxy + dx²−y² − (dxz + dyz)/2 − dz² is +0.03, with z along the axis of Vzz. These counts move charge from anions to cations, so they compare only between sites with like neighbours, and to about 0.03 electron. A positive imbalance makes Vzz more positive, but uneven p orbitals, which aren't counted, often outweigh it.", "At Y1, Y2, Y3 and Cd, a coarser mesh of k-points may change the gradient by up to a quarter, or by 0.04 × 10²¹ V/m² where it is small."]}, "run_times": {"this_property": ["Our DFT code, r²SCAN single point with electric field gradients, 2 runs (28 atoms): 17 s (5×5×5 k-mesh) and 25 s (162 k-points) on 16 vCPUs (AMD EPYC).", "Our DFT code, r²SCAN single point (28 atoms, 5×5×5 k-mesh): 32 s on 16 vCPUs (AMD EPYC).", "Together these used 20 vCPU-minutes."]}}